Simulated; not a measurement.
{"formula": "CaRhIrAl2", "space_group": "P4/nmm", "property": "plasma frequency and Fermi velocity", "method": {"name": "r²SCAN", "program": "The DFT code and BoltzTraP2 26.3.1", "known_error": "In our tests on 28 metals, its plasma frequencies missed the measured ones by 13% in the median and were mostly too high, most of all in the magnets Fe and FeSn, at 1.7 and 2.6 times the measured."}, "notes": ["BoltzTraP2 interpolated the bands from 720 irreducible k-points. The sums over the Fermi surface are at 300 K, without spin–orbit coupling. The plasma frequency is Drude's, unscreened. All electrons are taken to have one mean free path λ, which isn't calculated. Correlations that make electrons heavier are left out."], "values": {"plasma_frequency_eV": 3.99, "rms_fermi_velocity_1e5_m_per_s": 5.67, "resistivity_times_mean_free_path_1e-16_ohm_m2": 18.3, "lowest_plasma_frequency_eV": 2.97, "highest_plasma_frequency_eV": 4.42, "resistivity_times_mean_free_path_along_best_axis_1e-16_ohm_m2": 15.1, "resistivity_times_mean_free_path_along_worst_axis_1e-16_ohm_m2": 31.7}, "structure": {"origin_choice": 2, "cell": {"a": 4.243, "c": 9.991}, "sites": [["Ca", "2c", 0.25, 0.25, 0.2397], ["Rh", "2a", 0.75, 0.25, 0], ["Ir", "2c", 0.25, 0.25, 0.6319], ["Al", "2b", 0.75, 0.25, 0.5], ["Al", "2c", 0.25, 0.25, 0.8807]], "relaxed_in": "r²SCAN", "starting_structure": "a calculated one from the Open Quantum Materials Database"}, "ground_state": {"method": "r²SCAN", "program": "dft", "energy_above_hull_meV_per_atom": 61, "magnetic_order": "none"}, "notes_on_the_results": {"notes": ["The plasma frequency is 4.42 eV in the ab plane and 2.97 along c, with a root mean square of 3.99. On their own k-mesh, these sums have 0.34 states per eV and atom at the Fermi level.", "The resistivity times λ is 15.1 × 10⁻¹⁶ Ω m² in the ab plane and 31.7 along c, with a harmonic mean of 18.3."]}, "run_times": {"this_property": ["r²SCAN single point with band energies (10 atoms, 256 k-points, bands at 50 k-points): 13 s on 4 vCPUs (AMD EPYC).", "r²SCAN single point with band energies, 6 runs (10 atoms, 256 k-points): from 7 s (bands at 126 k-points) to 14 s (bands at 720 k-points) on 16 vCPUs, summing to 63 s.", "BoltzTraP2, band interpolation and Boltzmann transport, 4 runs (10 atoms, 7 bands): from 6 s (288 irreducible k-points) to 8 s (720 irreducible k-points) on 4 vCPUs (AMD EPYC), summing to 28 s.", "Together these used 20 vCPU-minutes."]}}